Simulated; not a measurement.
{"formula": "Ra3TiNb2O9", "space_group": "C2/m", "property": "band gap", "method": {"name": "HSE06, without phonons or spin–orbit coupling", "program": "dft", "known_error": "In our tests HSE06 left no gap in two magnets that are measured to have one of about 1 eV or more."}, "notes": ["The calculation keeps the crystal's symmetry, so it could miss a gap that needs orbitals or charges to order, or atoms to pair.", "The remaining notes are on the crystal's structure and ground state.", "Nearly all the compounds of Ra from which the hull is built are copies of like elements' compounds, so a missing competing phase is likelier than usual.", "r²SCAN+U can choose the wrong magnetic order, or give one to a crystal that really has none.", "A U can give moments to a compound with one d electron that really has none, as it does the metal SrVO₃, and VO₂, whose ions really pair.", "With a U, an order of the d orbitals can distort a crystal far more than it really does."], "caution": "The crystal's structure or ground state is in some doubt; see the notes after the results.", "structure": {"cell": {"a": 10.133, "b": 5.851, "c": 7.154, "beta": 90.45}, "sites": [["Ra", "2a", 0, 0, 0], ["Ra", "4i", 0.3316, 0, 0.6659], ["Ti", "2c", 0, 0, 0.5], ["Nb", "4i", 0.3337, 0, 0.1733], ["O", "2b", 0, 0.5, 0], ["O", "4e", 0.25, 0.25, 0], ["O", "4i", 0.1718, 0, 0.3276], ["O", "8j", 0.0833, 0.255, 0.6692]], "relaxed_in": "r²SCAN+U (U = 1.4 eV on Ti)", "starting_structure": "a guess, made by putting other elements into another crystal's structure, with its cell estimated from like compounds, by learned potentials and a fit to DFT's volumes"}, "values": {"band_gap_eV": 0.0, "sizes_of_the_largest_moments_within_atomic_spheres_μB": {"Ti": 0.72}}, "ground_state": {"method": "r²SCAN+U", "program": "dft", "energy_above_hull_meV_per_atom": 0, "band_gap_eV": 0.0, "band_gap_with_spin_orbit_eV": 0.0, "magnetic_order": "antiferromagnetic", "kind_of_order_is_decided_in_this_method": false}, "notes_on_the_results": {"notes": ["The remaining notes are on the crystal's structure and ground state.", "The crystal's structure is within 0.1 Å of space group P-3m1.", "The crystal's relaxation began in space group P-3m1 with 15 atoms in the primitive cell, and didn't keep that symmetry.", "The magnetic order is undecided, since a last start reached a state below the one that is given, and no other orders were tried there.", "Against the structure on which the magnetic orders were first compared, the lowest one's relaxation shifts atoms by up to 0.07 Å.", "Relaxed from the opposed order's symmetrised structure and larger moments, the crystal reaches a state with parallel spins that lies 28 meV per Ti below the state that is given. So it would distort, and the values are the undistorted crystal's.", "The ground state's Fermi level lies about 1.1 eV above a gap of about 2.3 eV, with 4 electrons between them for every 30 atoms.", "The crystal comes out as a metal with its U, which suits insulators: a U favours moments, and an order of charges or orbitals that would open a gap can be missed."]}, "run_times": {"this_property": ["HSE06 single point with band energies, 2 runs (30 atoms, 12 k-points, bands at 3 k-points, spin-polarised): 48 to 80 s each on 32 vCPUs (AMD EPYC).", "PBEsol+U single point, 2 runs (30 atoms, 8 k-points, spin-polarised): 56 to 73 s each on 4 vCPUs (Intel Xeon).", "PBEsol+U search for the lowest filling of the orbitals (30 atoms, 8 k-points, spin-polarised, light settings): 4.8 min on 16 vCPUs (AMD EPYC).", "Together these used 2.6 vCPU-hours."]}}